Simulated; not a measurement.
{"formula": "Zr6PdP2", "space_group": "P-62m", "property": "electric field gradients and quadrupole couplings", "method": {"name": "r²SCAN", "program": "dft", "known_error": "In our tests on 74 crystals, 83 quadrupole couplings of various elements lay typically 10% from the measured ones, and within 25% four times in five, though small ones can be far off."}, "notes": ["The gradients are for atoms at rest. Vzz is the tensor's principal value of largest size. A coupling is the size of eQVzz/h, for the isotope's tabulated quadrupole moment Q (Stone, IAEA, INDC(NDS)-0833, 2021). A site's number counts its element's sites in the structure's order."], "caution": "Some of these results are doubtful; see the notes after them.", "structure": {"cell": {"a": 7.417, "c": 3.654}, "sites": [["Zr", "3f", 0.4172, 0, 0], ["Zr", "3g", 0.7377, 0, 0.5], ["Pd", "1a", 0, 0, 0], ["P", "2d", "1/3", "2/3", 0.5]], "relaxed_in": "r²SCAN", "starting_structure": "a calculated one from the Alexandria database"}, "values": {"sites": {"Zr1": {"Vzz_1e21_V_per_m2": -5.39, "asymmetry": 0.41, "Vzz_axis": "at right angles to c (towards a neighbouring Pd)", "isotope": "91Zr", "quadrupole_coupling_size_MHz": 22.9, "highest_NQR_line_MHz": 6.67}, "Zr2": {"Vzz_1e21_V_per_m2": -3.8, "asymmetry": 0.06, "Vzz_axis": "along c", "isotope": "91Zr", "quadrupole_coupling_size_MHz": 16.2, "highest_NQR_line_MHz": 4.85}, "Pd": {"Vzz_1e21_V_per_m2": null}, "P": {"Vzz_1e21_V_per_m2": 0.27, "asymmetry": 0.0}}}, "ground_state": {"method": "r²SCAN", "program": "dft", "energy_above_hull_meV_per_atom": 87, "magnetic_order": "none"}, "notes_on_the_results": {"notes": ["In 10²¹ V/m², Vzz comes out as +15.0 (asymmetry 0.00) at Pd. That isn't given as a value, since it's what is left of large parts that cancel, on which our codes have disagreed.", "At P, a coarser mesh of k-points may change the gradient by up to a quarter, or by 0.04 × 10²¹ V/m² where it is small."]}, "run_times": {"this_property": ["r²SCAN single point with electric field gradients (9 atoms, 2,662 k-points): 29 s on 16 vCPUs (Intel Xeon).", "r²SCAN single point with electric field gradients (9 atoms, 1,377 k-points): 44 s on 4 vCPUs (Intel Xeon).", "Together these used 11 vCPU-minutes."]}}